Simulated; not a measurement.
{"formula": "Mo2Pd4Pt3", "space_group": "P-1", "property": "electric field gradients and quadrupole couplings", "method": {"name": "r²SCAN", "program": "our DFT code", "known_error": "These runs use's own PAW data, which differ from the ground state's."}, "notes": ["The gradients are for atoms at rest. Vzz is the tensor's principal value of largest size. A coupling is the size of eQVzz/h, for the isotope's tabulated quadrupole moment Q (Stone, IAEA, INDC(NDS)-0833, 2021). A site's number counts its element's sites in the structure's order.", "Spin–orbit coupling is left out, which can move the gradients at and beside Pt. In our tests it moved some heavy elements' by next to nothing, and Bi's in Bi₂Se₃ by over half."], "caution": "Some of these results are doubtful; see the notes after them.", "structure": {"cell": {"a": 4.803, "b": 4.831, "c": 6.131, "alpha": 82.74, "beta": 75.09, "gamma": 80.61}, "sites": [["Mo", "2i", 0.4459, 0.8994, 0.2157], ["Pd", "2i", 0.2289, 0.4436, 0.1148], ["Pd", "2i", 0.3364, 0.6628, 0.6674], ["Pt", "1a", 0, 0, 0], ["Pt", "2i", 0.117, 0.2126, 0.5607]], "relaxed_in": "r²SCAN", "starting_structure": "a calculated one from the Alexandria database"}, "values": {"sites": {"Mo": {"Vzz_1e21_V_per_m2": -5.45, "asymmetry": 0.58, "isotope": "95Mo", "quadrupole_coupling_size_MHz": 2.9, "highest_NQR_line_MHz": 0.822}, "Pd1": {"Vzz_1e21_V_per_m2": 5.29, "asymmetry": 0.17, "isotope": "105Pd", "quadrupole_coupling_size_MHz": 84.5, "highest_NQR_line_MHz": 25.2}, "Pd2": {"Vzz_1e21_V_per_m2": -2.18, "asymmetry": 0.72, "isotope": "105Pd", "quadrupole_coupling_size_MHz": 34.7, "highest_NQR_line_MHz": 9.61}, "Pt1": {"Vzz_1e21_V_per_m2": 8.08, "asymmetry": 0.5, "Vzz_axis": "along a"}, "Pt2": {"Vzz_1e21_V_per_m2": -6.75, "asymmetry": 0.96, "Vzz_axis": "at 67° to its shortest bond (to Pt)"}}}, "ground_state": {"method": "r²SCAN", "program": "our DFT code", "energy_above_hull_meV_per_atom": 62, "magnetic_order": "none"}, "notes_on_the_results": {"notes": ["By Löwdin's projections in our DFT code, Pt1's d orbitals hold 8.90 electrons, and dxy + dx²−y² − (dxz + dyz)/2 − dz² is +0.13, with z along the axis of Vzz; Pt2's d orbitals hold 8.93 electrons, and dxy + dx²−y² − (dxz + dyz)/2 − dz² is −0.06, with z along the axis of Vzz. These counts move charge from anions to cations, so they compare only between sites with like neighbours, and to about 0.03 electron. A positive imbalance makes Vzz more positive, but uneven p orbitals, which aren't counted, often outweigh it.", "The gradient at Pd1, Pd2, Pt1 and Pt2 is what is left of large parts that cancel. In our repeats of gradients over 0.3 × 10²¹ V/m² that passed our other checks, our DFT code's and VASP's sizes differed by over a quarter at 3 of 36 sites of Pd.", "At Mo, Pd1 and Pd2, a coarser mesh of k-points may change the gradient by up to a quarter, or by 0.04 × 10²¹ V/m² where it is small.", "We haven't compared a gradient at Pt1 and Pt2 with measurement, so the known error doesn't cover it.", "Where the asymmetry is near 1, Vzz's sign and axis say little."]}, "run_times": {"this_property": ["Our DFT code, r²SCAN single point with electric field gradients (9 atoms, 3,060 k-points): 2.4 min on 16 vCPUs (Intel Xeon).", "Our DFT code, r²SCAN single point with electric field gradients on a coarser k-mesh as a check (9 atoms, 1,430 k-points): 48 s on 16 vCPUs (Intel Xeon).", "Our DFT code, r²SCAN single point (9 atoms, 640 k-points): 22 s on 16 vCPUs (AMD EPYC).", "Together these used 57 vCPU-minutes."]}}